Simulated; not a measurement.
{"defect": "a dangling bond on Ge, backed by three Ge", "passivant": "Cl", "place": "0.6 Å into the Ge from interface 2, the lower (001) face of Ge under HfO₂", "stack": "HfO₂ on Ge(001)", "series": ["one dangling bond's passivants (at H107, a dangling bond on Ge, backed by three Ge) in a stack of HfO₂ on Ge(001), by the passivant", "Cl on the dangling bonds in a stack of HfO₂ on Ge(001)"], "model": "The clean cell has 215 atoms and is 11.4 × 11.4 Å in the plane. It repeats 15 Å of Ge and 13 Å of amorphous HfO₂, with no vacuum. The cell is a periodic stack of 15 Å of Ge(001), at its own r²SCAN lattice in the plane, and 13 Å of amorphous HfO₂, of about 10.0 g/cm³. The channel's two faces have 24 Ge–O and 4 Ge–H bonds, and 2 Ge–Ge between their own atoms. The film has just enough oxygen to close every shell. The learned potentials NEP89 and PET-MAD melted the film and cooled it over about 160 ps, with restraints that kept the faces' chosen bonds, the layers and a small dipole, and kept it from crystallising. It was chosen from several such quenches for a clean gap and a weak field in the channel, in r²SCAN. r²SCAN made and undid 12 defects in it, to let it settle, and relaxed its atoms and its period. A real interface has many local structures, and this is only one model.", "method": "Plane-wave PAW DFT in our DFT code, with waves that fade out about a cutoff of 510 eV and end at 561, the one k-point (¼, ¼, ¼) and 0.01 eV of Gaussian smearing. The meta-GGA r²SCAN and the screened hybrid HSE06 each relaxed all the atoms, at a fixed lattice. The learned potential PET-MAD, which knows no charge, relaxed 8 starts of the bare defect and 42 with the passivant, and proposed their forms. Rough neutral single points, and then the relaxed states' orbitals, suggested which charges could be stable with the Fermi level between about -1.6 and 2.5 eV on HSE06's scale below. No charge past ±4 was tried, nor past ±2 in a cell that differs from the clean one only by an O atom or an added H. r²SCAN relaxed the likeliest forms, and any that were built by rule, with the charge +1, 0 or −1 when bare and 0 with the passivant. In each charge that the passivated one held, it also relaxed any new form among the lowest two that another learned potential found from those forms and 32 or more distortions. For the passivated defect that search had two rounds, whose starts and forms are counted together, repeats included. The second had more and other distortions, and handed up to twice as many forms to r²SCAN. HSE06 relaxed the lowest of them, and further starts. Each charge's lowest state was then solved again with a free spin and a search for lower electronic states. A charge counts only if it stays at the defect, and its periodic images are removed by this study's own solution of Komsa and Pasquarello's model for layered dielectrics. The single points are only of the charges that HSE06 holds. So small a cell can't show a shallow level. A layer's band edges are calculated apart, in the same functional on a k-mesh, and lined up by the potential at its inner atoms. They are the bulk material's, and lack a thin layer's confinement, though a monolayer's are those of the lone sheet. A crystal's have r²SCAN's shift from spin–orbit coupling, which nothing else has, and a glass's lie in the tails of its bands. No energy has vibrations or temperature.", "known_errors": "Against 10 measured activation energies of H₂'s reaction with dangling bonds and of the H's loss, with zero-point terms, HSE06 was 0.35 eV off on average (16% of their size). That missed our marks, but beat predicting no change between like cases. The others' mean misses were: HISS 0.36 eV (17%), r²SCAN 0.39 eV (18%). At the Si and Ge of a channel, its barriers counted from H₂ in the gas were on average 0.33 eV too low (21%), and its energies to free an H atom 0.48 eV too high (18%). Some of the measured barriers count from H₂ dissolved in the oxide, which could move that first error by 0.1 eV (6%) either way. Those are all in Si, SiGe, SiC or SiO₂, and no other material's, passivant's or step's energy was checked. r²SCAN's anharmonic X–H stretches were on average 2.6% from 12 measured ones, some of them on free surfaces. That failed our check, as it did no better between like cases than predicting no change. Against 10 measured levels of dangling bonds at Si and SiC under SiO₂, HSE06 was 0.58 eV off on average (28% of the gap). That failed our check, as it did no better between like cases than predicting no change. On Si its +1/0 levels were on average 0.31 eV too low (28%), and its 0/−1 levels 0.13 eV too high (12%). On SiC those of a C adatom over a second-layer C, which may not be the measured centre, were 2.01 eV too high (62%). Against 46 measured levels of main-group defects in bulk crystals, placed in the middle of such stacks' channels, HSE06 gave a value for 43, and was 0.13 eV off on average (7% of the gap). That missed our marks, but beat predicting no change between like cases. Against 24 measured levels of transition metals placed likewise, HSE06 was 0.18 eV off on average (13% of the gap). That passed our check. Against 9 measured levels in insulators, which are less surely assigned, HSE06 gave a value for 7, and was 0.54 eV off on average (8% of the insulator's calculated gap), mostly too low. That missed our marks, but beat predicting no change between like cases. Against 36 measured valence offsets at insulators, HSE06 was 0.73 eV off on average (36% of their size), mostly too low. That missed our marks, but beat predicting no change between like cases. HSE06's isotropic hyperfine couplings were a median of 22% from 9 measured ones. That missed our marks, but beat predicting no change between like cases. This stack's HSE06 barrier for holes from Ge into amorphous HfO₂, as a mean over its interfaces, is 0.86 eV (32%) under the median of 6 laboratories' measurements, which span 0.6 eV. This stack's HSE06 barrier for electrons from Ge into amorphous HfO₂, as a mean over its interfaces, is 1.05 eV (53%) over the median of 3 laboratories' measurements. A 4×4 k-mesh moved r²SCAN's formation energies of seven defects by up to 0.03 eV (about 1%) in a stack on Si that is 12 Å wide, and a Si vacancy's by 0.18 eV (about 5%) in one of 11 Å. The search for forms had one round unless the method says two, and it can miss a lower one, above all in a glass. After one round, a harder search put some charge over 0.1 eV lower in r²SCAN in 18 of 70 random defects, by 0.55 eV on average (19% of those formation energies) and up to 1.3. After two, a third round did so in 8 of 50 others, by 0.47 eV on average (23% of those formation energies) and up to 1.0. A state with fewer than two unpaired electrons had our DFT code's light search for lower electronic states, and its standard one lowered none of 180 such states. In 139 defects, VASP's r²SCAN levels on the same structures differed by 0.02 eV on average (0.8% of the first layer's HSE06 gap). In 73 cases drawn at random, a wider search from another seed found a passivated form over 0.1 eV lower in r²SCAN for 21, by up to 3.44 eV (74% of its binding energy). In 69 cases, VASP's r²SCAN binding energy on the same structures differed by 0.03 eV on average (0.5%).", "notes": ["The stack was built round an H atom at this site, so a larger passivant may have less room than one that was there as the insulator grew.", "In each charge the search preferred forms in which the passivant stays as a cap on that atom. One with other bonds can be lower.", "In HSE06 the passivant isn't only a cap, as it also bonds to other atoms: in charge 0, Hf199. Such a charge's energies aren't those of one bond.", "Bare: At a level outside the gap of Ge, one of the two charges would in time give its carrier to those bands. It stays at the defect here, since this thin cell's gap is wider or its own atoms hold it.", "With the passivant: No other charge was run, as no form had an orbital at the defect that could take one in that range. This cell can't show a shallow level.", "With the passivant: The defect may have further levels in its own layer's wider gap, since a charge whose orbital lies in the bands of Ge can't be kept on it here."], "conventions": "Edges, levels and orbitals count from each functional's own valence edge of Ge, where that layer comes nearest to the bare defect. A built-in field makes that edge vary with depth, which moves any energy that changes the charge. A binding energy is what it takes to remove the passivant, and a reaction energy is negative where passivation gives energy off. An energy at an edge or at mid-gap has the Fermi level there in Ge, and each defect in its lowest held charge. Atoms keep their numbers in the clean stack, added ones follow those, and z runs across the layers. Each near atom is at its periodic image nearest the defect, so a bond may cross the cell's edge. An IAO charge is an atom's charge in our DFT code's intrinsic atomic orbitals.", "band_edges_eV": {"HSE06": {"Ge": {"valence": 0.0, "conduction": 0.67}, "amorphous HfO₂": {"valence": -1.79, "conduction": 3.76}}, "HISS": {"Ge": {"valence": 0.0, "conduction": 0.93}, "amorphous HfO₂": {"valence": -2.1, "conduction": 4.25}}, "TASK": {"Ge": {"valence": 0.0, "conduction": 0.73}, "amorphous HfO₂": {"valence": -1.37, "conduction": 3.95}}, "r²SCAN": {"Ge": {"valence": 0.0, "conduction": 0.26}, "amorphous HfO₂": {"valence": -1.26, "conduction": 3.18}}, "G₀W₀ from HSE06, in the bulk crystal, on HSE06's scale, with no like correction to the defect's levels": {"known_error": "G₀W₀'s edges aren't shown to be better than the hybrids'.", "Ge": {"valence": -0.51, "conduction": 0.27}}}, "binding_energy_eV": {"against a free Cl atom": {"with both in charge 0": {"HSE06": 3.57, "HISS": 3.68, "r²SCAN": 3.75}, "at the valence edge": {"HSE06": 3.53, "HISS": 3.68, "r²SCAN": 3.51}, "at mid-gap": {"HSE06": 3.2, "HISS": 3.47, "r²SCAN": 3.38}, "at the conduction edge": {"HSE06": 2.86, "HISS": 3.0, "r²SCAN": 3.25}}}, "reaction_energy_at_mid-gap_eV": {"exchanging atoms with Cl₂ molecules": {"HSE06": -1.89, "HISS": -2.26, "r²SCAN": -2.09}, "from HCl, giving off 1/2 H₂": {"HSE06": -0.91, "HISS": -1.24, "r²SCAN": -1.12}}, "effect on the gap of Ge": {"bare, it has the charge −1 across the gap, as a fixed charge or an ionised acceptor; with the passivant, it is neutral across the gap": ["HSE06", "r²SCAN"], "bare, it has a deep level in the gap; with the passivant, it is neutral across the gap": ["HISS"]}, "lowest_held_charges_as_the_Fermi_level_rises_through_that_gap": {"bare": {"HSE06": ["−1"], "HISS": ["0", "−1"], "TASK": ["−1"], "r²SCAN": ["−1"]}, "passivated": {"HSE06": ["0"], "HISS": ["0"], "r²SCAN": ["0"]}}, "charge_transition_levels_eV": {"bare": {"+1/0": {"HSE06": -0.29, "HISS": -0.16, "TASK": -0.54, "r²SCAN": -0.5}, "0/−1": {"HSE06": -0.04, "HISS": 0.25, "TASK": -0.16, "r²SCAN": -0.24}}, "passivated": "No deep level was found."}, "agreement_of_the_functionals": {"spread_of_the_binding_energy_at_mid-gap": "0.27 eV, or 8% of HSE06's binding energy", "all_give_the_reaction_with_the_elements_one_sign": true, "all_give_one_effect_on_the_gap": false}, "bare_at_mid-gap_in_HSE06": [{"charge": "−1", "net_spin_moment_mu_B": 0, "atoms": [{"atom": "Ge5", "bonds_angstrom": {"Ge10": 2.511, "Ge13": 2.515, "Ge4": 2.609}, "bond_angles_degrees": [90.8, 93.7, 94.9], "iao_charge": -0.16, "iao_charge_in_the_clean_stack": 0.05}], "largest_move_of_a_host_atom_angstrom": {"within 5 Å": 0.51, "beyond": 0.06}, "included_correction_for_periodic_images_eV": 0.04}], "passivated_in_HSE06": [{"charge": "0", "net_spin_moment_mu_B": 0, "atoms": [{"atom": "Cl216", "bonds_angstrom": {"Ge5": 2.216, "Hf199": 3.031}, "bond_angles_degrees": [125.0], "iao_charge": -0.22}, {"atom": "Ge5", "bonds_angstrom": {"Cl216": 2.216, "Ge10": 2.429, "Ge13": 2.437, "Ge4": 2.55}, "bond_angles_degrees": [107.5, 108.4, 108.6, 109.8, 110.5, 111.9], "iao_charge": 0.23, "iao_charge_in_the_clean_stack": 0.05}, {"atom": "O93", "bonds_angstrom": {"Ge82": 1.708, "Hf214": 2.072}, "bond_angles_degrees": [142.9], "iao_charge": -0.8, "iao_charge_in_the_clean_stack": -0.8}, {"atom": "Hf137", "bonds_angstrom": {"O167": 2.01, "O172": 2.017, "O115": 2.026, "O211": 2.058, "O186": 2.113, "O89": 2.51}, "iao_charge": 1.53, "iao_charge_in_the_clean_stack": 1.56}, {"atom": "O102", "bonds_angstrom": {"Ge1": 1.79, "Ge2": 1.791}, "bond_angles_degrees": [136.9], "iao_charge": -0.82, "iao_charge_in_the_clean_stack": -0.81}, {"atom": "Hf162", "bonds_angstrom": {"O206": 2.055, "O213": 2.071, "O173": 2.077, "O103": 2.133, "O155": 2.186, "O178": 2.354}, "iao_charge": 1.61, "iao_charge_in_the_clean_stack": 1.59}, {"atom": "Hf153", "bonds_angstrom": {"O192": 1.975, "O156": 2.061, "O178": 2.135, "O125": 2.184, "O173": 2.275, "O204": 2.456, "O121": 2.457, "O158": 2.594}, "iao_charge": 1.56, "iao_charge_in_the_clean_stack": 1.56}, {"atom": "O198", "bonds_angstrom": {"Hf189": 1.99, "Hf202": 2.009, "Hf131": 2.249}, "bond_angles_degrees": [93.9, 106.2, 143.2], "iao_charge": -0.74, "iao_charge_in_the_clean_stack": -0.77}], "new_bonds_angstrom": {"Ge5–Cl216": 2.22, "O103–Hf199": 2.5, "Hf119–O148": 2.4, "O121–Hf153": 2.46, "Hf131–O198": 2.25, "Hf162–O178": 2.35, "Hf166–O173": 2.42, "Hf199–Cl216": 3.03}, "broken_bonds_angstrom": {"O93–Hf137": 3.33, "O102–Hf162": 2.96, "Hf153–O198": 3.18}, "largest_move_of_a_host_atom_angstrom": {"within 5 Å": 0.89, "beyond": 0.64}, "included_correction_for_periodic_images_eV": 0.0, "near_atoms_angstrom": {"Cl216": [0.39, -0.31, -0.99], "Ge5": [-0.39, 0.31, 0.99], "Ge13": [1.5, 1.17, 2.27], "Ge10": [-1.3, -1.61, 2.16], "Ge4": [-2.21, 2.08, 0.79], "O106": [-2.75, 2.29, -0.83], "O111": [-0.55, 2.25, -2.92], "O110": [3.29, 1.65, -0.64], "O101": [1.31, 3.54, 0.03], "Hf199": [3.29, -0.15, -1.85], "Ge8": [2.69, 2.58, 0.72], "O108": [3.25, -2.03, -0.65], "O206": [-2.59, -1.15, -2.8], "O121": [2.12, -0.95, -3.26], "Hf129": [-1.68, 0.73, -3.66], "O176": [2.01, 2.12, -2.93], "Ge2": [-2.83, -2.93, 0.82], "O102": [-3.92, -1.71, 0.09], "O141": [-0.39, -3.29, -2.94], "Ge23": [0.14, 2.67, 3.65], "Ge18": [-2.72, -0.25, 3.62], "O155": [-3.74, 1.14, -3.06], "Ge1": [-5.14, -0.54, 0.68], "Hf162": [-4.61, -0.82, -2.64], "O158": [4.34, 0.96, -3.09], "O178": [4.5, -1.51, -2.88], "O103": [5.61, -0.2, -0.94], "O213": [-4.91, -2.86, -2.47], "O156": [2.75, 0.59, -5.58], "Hf153": [3.98, -0.89, -4.86], "O192": [2.96, -2.53, -5.27], "Hf189": [-4.44, 1.48, -5.1], "O173": [-5.14, -0.51, -4.63], "O198": [5.08, 1.98, -5.7], "O204": [5.44, -2.83, -5.27], "Hf202": [3.71, 1.67, -7.14], "O167": [-2.58, -1.4, -7.72], "O125": [4.62, -1.11, -6.94], "Hf131": [5.51, 4.18, -5.7], "Hf137": [-3.06, -1.24, -9.67], "O211": [-3.1, 0.81, -9.73], "O115": [-4.96, -1.19, -8.96], "O186": [-1.14, -1.88, -10.28], "Hf214": [-1.4, 2.01, -10.27], "O172": [-3.35, -3.21, -10.02], "O93": [-1.6, 0.74, -11.9], "O89": [-3.81, -1.08, -12.06], "Ge82": [-2.74, 0.1, -13.0]}}], "run_times": ["r²SCAN relaxation in our DFT code, 11 runs (214 to 215 atoms): 202 to 839 s each on 16 vCPUs (AMD EPYC, AMD EPYC 9755, Intel Xeon).", "search of the defect's forms with the learned potential PET-MAD, 3 runs (214 to 215 atoms): 139 to 358 s each on 16 vCPUs (AMD EPYC).", "r²SCAN single point with a search for lower states in our DFT code, 5 runs (214 to 215 atoms): 178 to 524 s each on 32 vCPUs (AMD EPYC, Intel Xeon).", "r²SCAN rough single points on the proposed forms in our DFT code, 3 runs (214 to 215 atoms): 74 to 318 s each on 16 vCPUs (AMD EPYC, Intel Xeon, Intel Xeon 6975P-C).", "HSE06 relaxation in our DFT code (215 atoms): 27 s on one H200.", "HSE06 single point with a search for lower states in our DFT code, 4 runs (214 to 215 atoms): 62 to 68 s each on one H200.", "HSE06 relaxation in our DFT code, 4 runs (214 to 215 atoms): 314 to 1,227 s each on 32 vCPUs (AMD EPYC, Intel Xeon).", "HISS single point with a search for lower states in our DFT code, 4 runs (214 to 215 atoms): 72 to 97 s each on one H200.", "TASK single point with a search for lower states in our DFT code, 4 runs (214 to 215 atoms): 187 to 402 s each on 32 vCPUs (AMD EPYC, Intel Xeon).", "relaxations with a learned potential, and not DFT, 2 runs (215 atoms): 6 to 9 s each on one shared H100.", "HSE06 single point with a search for lower states in our DFT code (215 atoms): 70 s on one H100.", "HISS single point with a search for lower states in our DFT code (215 atoms): 87 s on one H100.", "r²SCAN relaxation in our DFT code (215 atoms): 14 s on one H100."]}